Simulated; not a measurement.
{"formula": "ScAgInSn", "space_group": "Pmmm", "property": "surface energy and work function", "of": {"face": "(1 1 1)", "termination": "ScAgInSn, with ScAgInSn at 2.53 Å beneath it as cut"}, "method": {"name": "r²SCAN on a slab", "program": "dft", "known_error": "In our r²SCAN tests, work functions were 0.2 eV too low on average and up to 0.7 (37 faces of 16 crystals), and five elements' mean surface energies within 21% of measurement; compounds' are untested."}, "notes": ["The surface stress is rough: in our test on one face of a metal, it went from 0.8 to 1.9 N/m with the mesh and the thickness.", "The cut breaks 6.0 Ag–In (3.03 Å), 6.0 Ag–Sn (3.13 Å), 6.0 In–Sn (3.16 Å), 6.0 Sc–Ag (3.16 Å), 6.0 Sc–In (3.13 Å) and 6.0 Sc–Sn (3.03 Å) bonds per nm², for the two new faces together.", "The slab is bare and stoichiometric. A learned potential (PET-OMat) chose its cut and starting positions, from which r²SCAN relaxed it. A reconstruction may have been missed, and no other thickness was tried.", "The values leave out spin–orbit coupling.", "The remaining notes are on the crystal's structure and ground state.", "r²SCAN puts grey tin, the reference for Sn, about 0.1 eV per atom too far below white tin, the metal (against the real difference in Mehl et al., arXiv:2010.07168). So a metal's formation energy can be about 0.1 eV too high for each Sn atom, as our fit to measured intermetallics also finds, with a wide scatter. That changes its energy above the hull only where elemental Sn is a competing phase."], "values": {"surface_energy_J_per_m2": 0.85, "work_function_eV": 4.07, "tensile_surface_stress_averaged_over_directions_N_per_m": 1.6, "outer_atoms_move_out_from_slab_middle_A": {"In": 0.22, "Sc": -0.14, "Ag": -0.01, "Sn": 0.15}}, "structure": {"cell": {"a": 4.246, "b": 4.33, "c": 4.607}, "sites": [["Sc", "1a", 0, 0, 0], ["Ag", "1g", 0, 0.5, 0.5], ["In", "1d", 0.5, 0, 0.5], ["Sn", "1f", 0.5, 0.5, 0]], "relaxed_in": "r²SCAN", "starting_structure": "a calculated one from the Alexandria database", "slab": {"atoms": 24, "thickness_A": 15.2, "surface_cell": {"a": 6.06, "b": 6.27, "gamma": 61.7}}}, "ground_state": {"method": "r²SCAN", "program": "dft", "energy_above_hull_meV_per_atom": 17, "magnetic_order": "none"}, "run_times": {"this_property": ["The learned potential PET-OMat, first guess at the structure, which DFT may not use (4 atoms): 9 s on 4 vCPUs (AMD EPYC).", "The learned potential PET-OMat, screening and relaxations of candidate slabs, 3 runs (at most 112 atoms): from 25 s (1 face) to 89 s (12 faces) on 16 vCPUs, summing to 2.5 min.", "r²SCAN relaxation in a fixed cell, 4 runs (cell with vacuum): from 11 s (12 atoms, 81 k-points, 4 steps) to 1.7 min (32 atoms, 40 k-points, 5 steps) on 16 vCPUs, summing to 2.7 min.", "r²SCAN single point, 5 runs: from 24 s (8 atoms, 1,260 k-points) to 46 s (32 atoms, 84 k-points, cell with vacuum) on 16 vCPUs, summing to 2.8 min.", "r²SCAN single point, 3 runs (4 atoms): from 14 s (2,535 k-points) to 35 s (2,106 k-points) on 4 vCPUs (AMD EPYC), summing to 63 s.", "Together these used 2.2 vCPU-hours.", "These runs were for 4 cuts of its faces together."]}}